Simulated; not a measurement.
{"formula": "LaP", "space_group": "Fm-3m", "property": "relaxed structure and ground state", "method": {"name": "HSEsol", "program": "dft", "in_general": "The crystal is relaxed with density functional theory in a plane-wave PAW code, using HSEsol, a hybrid of PBEsol with a quarter of exact exchange at short range, with spin. DFT starts from a learned potential's guess (PET-MAD or PET-OMat) where that lies near the starting structure, and from the starting structure too where the guess goes far. A few collinear magnetic orders are tried wherever a moment survives, and the relaxation keeps the starting symmetry unless such an order lowers it. All this is at 0 K, for perfectly ordered crystals, without zero-point energy, spin–orbit coupling, a Hubbard U or long-range dispersion forces. Here r²SCAN relaxes each crystal first and searches its magnetic orders. HSEsol then relaxes it again on a coarser k-mesh, and its energy is corrected to the usual mesh by the change that r²SCAN shows between the two. In HSE06, where we tested it, that leaves an error of about 2 meV per atom in an insulator, and up to 20 in a metal. Where both functionals give a crystal no moments and a gap of over 0.15 eV, and r²SCAN shows that the coarser mesh displaces its structure, that is corrected in the same way.", "caveats": ["HSEsol keeps HSE06's screening length, which HSE06's authors chose partly by its agreement with 13 solids' measured band gaps."]}, "structure": {"cell": {"a": 6.01}, "sites": [["La", "4a", 0, 0, 0], ["P", "4b", 0.5, 0.5, 0.5]], "relaxed_in": "HSEsol", "starting_structure": "a measured one from the Crystallography Open Database", "before_relaxation": {"space_group": "Fm-3m", "cell": {"a": 6.025}, "sites": [["La", "4a", 0, 0, 0], ["P", "4b", 0.5, 0.5, 0.5]]}}, "values": {"volume_Å3_per_atom": 27.14, "density_g_per_cm3": 5.2, "formation_energy_eV_per_atom": -1.775, "band_gap_eV": 0.0, "magnetic_order": "none"}, "measured": ["Measured at an unlisted temperature: a = 6.025 Å (Meng and Ren, Journal of Solid State Chemistry 95, 346, 1991; COD 1538844). The relaxed volume is 0.8% smaller."], "notes_on_the_results": {"notes": ["Relaxed LaP: space group Fm-3m, 2 atoms in the primitive cell, 27.14 Å³ per atom, 5.20 g/cm³", "Neighbours: La has 6 P at 3.01 Å [LaP₆ octahedron]. P has 6 La at 3.01 Å.", "Formation energy: −1.775 eV per atom, from double hcp La (space group P6_3/mmc) and black P (space group Cmce; measured enthalpies usually start from red P or else from white P, which lies higher).", "Magnetism: no moments.", "r²SCAN had relaxed the crystal to 27.98 Å³ per atom.", "Band gap (HSEsol): none, or under 0.05 eV. The band edges aren't followed once the gap has closed, so how far the bands overlap or have crossed is unknown."]}, "run_times": {"this_calculation": ["r²SCAN single point, 8 runs (2 atoms): from 1 s (6×6×6 k-mesh, spin-polarised, light settings) to 3 s (16×16×16 k-mesh) on 4 vCPUs, summing to 14 s.", "r²SCAN relaxation (2 atoms, 12×12×12 k-mesh, 5 steps): 18 s on 4 vCPUs (Intel Xeon).", "HSEsol relaxation (2 atoms, 5×5×5 k-mesh, 4 steps): 35 s on 16 vCPUs (AMD EPYC).", "r²SCAN single point with band energies, 3 runs (2 atoms, 9×9×9 k-mesh): from 1 s (bands at 5 k-points) to 3 s (bands at 413 k-points) on 4 vCPUs (AMD EPYC), summing to 6 s.", "HSEsol single point with band energies (2 atoms, 7×7×7 k-mesh, bands at 1 k-point): 30 s on 16 vCPUs (Intel Xeon).", "Together these used 20 vCPU-minutes."]}}